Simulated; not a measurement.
{"film": "amorphous In–Ga–Zn oxide (In:Ga:Zn = 2:1:1)", "defect": "an oxygen vacancy", "method": "Plane-wave PAW DFT in VASP 6.6.1, with the potentials In_d, Ga_d_GW, Zn, O and H, at 450 eV, in a periodic amorphous cell of about 72 metal atoms, made self-consistent at the one k-point (¼, ¼, ¼). Each run begins with a rough one in PBEsol, which in a charged cell gives a BRMIX warning, as it starts from neutral atoms. Every run is a single point at a structure that r²SCAN relaxed in our DFT code, in a cell that a learned potential had quenched. A defect's structure is a minimum from a search about one site. It needn't be the lowest there, nor its charge the stable one. The cell has one defect for about 100 O, and a uniform background cancels any charge. Its O are matched to the perfect film's by the least movement, which also names any vacant site, and a distance from the defect is from the nearest of that site and its H. The O K edge is the absorption of X-rays by one O's 1s electron, in the dipole approximation, as the mean of three polarisations. The cell is made self-consistent, without spin, with a whole 1s electron or half of one taken from that O and from the cell, in the meta-GGA r²SCAN or LAK. With that density held, the empty levels are found at four special k-points. A line's energy is its level, plus the cost in total energy of the whole hole in the same functional, plus one constant for each method, which puts crystalline ZnO's highest peak at 537.6 eV, the median of seven published spectra, which span 1.1 eV. Lines are Gaussians, 1 eV wide at half height, and there are no vibrations or excitations of a second electron. Everything is for 528 to 548 eV. The edge is where the cross-section first reaches 0.25 Mb, the mean energy is weighted by it, and a peak is a maximum that stands out by 3% of the highest. An initial-state shift is the depth of r²SCAN's 1s level with no hole, less the mean in the perfect cell. For that, the levels of the half of the atoms that lie furthest from the defect are aligned with the perfect cell's. The O is the hydroxyl's, or at a vacancy the one within 4 Å whose level the vacancy changes most, up or down. It's compared with the O at the same site of the perfect film. A film's spectrum would be the mean over all its O. In, Ga and Zn count as bonded to O within 2.65, 2.35 and 2.5 Å, and to H within 2.45, 2.2 and 2.25, and H to O within 1.3.", "film's_making": "The film is modelled by 8 cubic, periodic and stoichiometric cells of 171 atoms, with no surface and no hydrogen of their own. A learned potential cooled each from a melt, at 10 K/ps from 1,900 to 700 K, at no pressure. r²SCAN relaxed the cells to zero pressure, though a cube keeps a shear stress of about 1 GPa, and aged them: it put a vacancy (neutral, and +2) or a proton at each O, or a hydride beside each metal atom, relaxed, undid that and relaxed again, and kept any form that was over 0.04 eV lower with no O–O or metal–metal bond. A wider search can still find lower ones. A sputtered or ALD film isn't made so, and its structure may differ.", "known_errors": "At three sites in r²SCAN with a whole hole, a 3×3×3 mesh in place of the four k-points changed the cross-section by 1% on average, and moved the edge and peaks by at most 0.1 eV, though a faint peak can come or go. No larger cell was tried, and no second code has repeated a spectrum.", "lab_check": "Six measured peaks of crystalline β-Ga₂O₃, In₂O₃ and Mg(OH)₂ were compared with our nearest ones. On the scale that we had fixed beforehand, from the highest peaks of ZnO and MgO, r²SCAN's with a whole hole were 1.0 eV off on average, or 30% of the peaks' spacing, which misses our bar of 15%. That matched different peaks of MgO, so after seeing the spectra we set the scale here on ZnO alone. On it the miss is 0.5 eV (15%) with a whole hole in either functional, which is no fresh test. Half a hole does as well on the oxides, but gives no separate first peak in the hydroxide. The heights weren't checked, and we found no measured spectrum of a film like these or of a defect.", "series": "O K edges: oxygen vacancies in amorphous In–Ga–Zn oxide (In:Ga:Zn = 2:1:1)", "cell": {"name": "cell 6, site 131", "atoms_with_no_defect": "In36 Ga18 Zn18 O99", "side_Å": 13.0, "film's_density_g/cm³": 6.1}, "charge": "0", "metals_about_the_vacant_site_in_the_perfect_film": "In3", "atoms_within_4_Å_of_the_defect_or_described_below,_by_their_numbers_in_this_cell,_xyz_in_Å": "the vacant site: 0.00 0.00 0.00; In 25: -1.50 -0.60 -0.56; In 18: 0.03 1.81 -0.43; O 142: 1.11 1.41 1.44; In 31: 0.24 -0.48 2.25; O 117: -0.13 -2.39 -0.49; O 150: -1.55 -1.44 1.56; O 145: 2.18 -1.16 1.77; O 141: 1.50 1.60 -2.14; In 16: 1.85 -2.51 0.23; O 158: -1.79 2.22 -1.56; O 124: -1.17 2.82 1.20; O 121: 2.07 -1.78 -1.82; Ga 53: 0.26 -2.24 -2.41; O 157: -1.63 -1.62 -2.53; O 119: -3.62 -0.75 -0.54; In 11: 3.10 0.17 -2.11; In 0: 3.18 1.37 1.66; O 97: 0.78 3.79 -0.53", "about_this_form": ["In r²SCAN this form's highest filled level lies 0.3 to 0.7 eV under the conduction edge. "], "O": "atom 142", "is": "the most changed O within 4 Å", "neighbours_(and_how_many_O_each_metal_has)": "In at 2.08 Å (4 O), In at 2.20 Å (5 O), In at 2.22 Å (5 O), In at 2.23 Å (5 O)", "from_the_defect_Å": 2.3, "in_the_perfect_film": "In at 2.04 Å (4 O), In at 2.12 Å (5 O), In at 2.21 Å (6 O), In at 2.35 Å (6 O)", "moved_from_there_Å": 0.36, "initial-state_shift_in_r²SCAN_eV": 0.24, "of_which_the_change_from_the_perfect_film_eV": 0.55, "absorption_in_the_perfect_film": {"cross-section_in_Mb_at_every_0.5_eV_from_528_eV": {"r²SCAN, whole hole": "0.00 0.00 0.00 0.00 0.01 0.04 0.11 0.25 0.43 0.59 0.68 0.80 0.83 0.72 0.64 0.63 0.66 0.73 0.84 0.97 0.97 0.89 0.76 0.60 0.49 0.39 0.33 0.30 0.30 0.32 0.32 0.31 0.30 0.31 0.34 0.34 0.33 0.33 0.34 0.36 0.38", "r²SCAN, half a hole": "0.00 0.00 0.00 0.01 0.03 0.08 0.17 0.30 0.45 0.56 0.67 0.83 0.87 0.78 0.70 0.67 0.69 0.78 0.97 1.12 1.17 1.18 1.05 0.84 0.65 0.50 0.42 0.38 0.39 0.40 0.38 0.36 0.36 0.38 0.39 0.37 0.36 0.36 0.38 0.39 0.41", "LAK, whole hole": "0.00 0.00 0.00 0.00 0.01 0.05 0.13 0.27 0.44 0.58 0.66 0.78 0.81 0.71 0.65 0.64 0.64 0.69 0.82 0.93 0.92 0.84 0.70 0.56 0.47 0.39 0.32 0.30 0.30 0.32 0.31 0.30 0.29 0.31 0.34 0.34 0.32 0.32 0.34 0.36 0.38"}, "peaks_in_eV_(and_Mb)": {"r²SCAN, whole hole": "533.8 (0.84), 537.7 (0.99)", "r²SCAN, half a hole": "533.8 (0.88), 538.3 (1.19)", "LAK, whole hole": "533.8 (0.82), 537.7 (0.94)"}, "edge_eV": {"r²SCAN, whole hole": 531.49, "r²SCAN, half a hole": 531.33, "LAK, whole hole": 531.43}, "mean_energy_eV": {"r²SCAN, whole hole": 538.33, "r²SCAN, half a hole": 538.47, "LAK, whole hole": 538.32}}, "absorption_with_the_defect": {"cross-section_in_Mb_at_every_0.5_eV_from_528_eV": {"r²SCAN, whole hole": "0.00 0.00 0.00 0.00 0.01 0.05 0.18 0.37 0.59 0.81 0.89 0.91 0.84 0.67 0.56 0.55 0.54 0.53 0.60 0.75 0.84 0.75 0.66 0.61 0.58 0.52 0.42 0.35 0.32 0.32 0.35 0.36 0.35 0.34 0.36 0.36 0.33 0.33 0.36 0.36 0.35", "r²SCAN, half a hole": "0.00 0.00 0.00 0.01 0.05 0.14 0.26 0.42 0.66 0.82 0.94 1.04 0.98 0.76 0.68 0.65 0.60 0.60 0.72 0.92 0.98 0.91 0.82 0.79 0.75 0.64 0.51 0.42 0.41 0.42 0.44 0.42 0.39 0.41 0.41 0.38 0.37 0.39 0.39 0.38 0.38", "LAK, whole hole": "0.00 0.00 0.00 0.00 0.01 0.07 0.21 0.40 0.62 0.78 0.84 0.88 0.82 0.66 0.55 0.54 0.52 0.50 0.58 0.74 0.79 0.70 0.60 0.56 0.55 0.50 0.42 0.35 0.32 0.33 0.35 0.36 0.35 0.34 0.36 0.35 0.32 0.33 0.35 0.35 0.35"}, "peaks_in_eV_(and_Mb)": {"r²SCAN, whole hole": "533.4 (0.91), 537.9 (0.84), 545.2 (0.36)", "r²SCAN, half a hole": "533.6 (1.05), 537.9 (0.98), 543.1 (0.44)", "LAK, whole hole": "533.5 (0.88), 537.9 (0.80), 545.1 (0.36)"}, "edge_eV": {"r²SCAN, whole hole": 531.21, "r²SCAN, half a hole": 530.96, "LAK, whole hole": 531.12}, "mean_energy_eV": {"r²SCAN, whole hole": 538.26, "r²SCAN, half a hole": 538.25, "LAK, whole hole": 538.23}}, "change_from_the_perfect_film_eV": {"edge": {"r²SCAN, whole hole": -0.28, "r²SCAN, half a hole": -0.36, "LAK, whole hole": -0.31}, "mean energy": {"r²SCAN, whole hole": -0.07, "r²SCAN, half a hole": -0.22, "LAK, whole hole": -0.08}}, "run_times": ["r²SCAN ground state, with core levels and field gradients, in VASP, 2 runs (170 to 171 atoms): 593 to 719 s each on 16 vCPUs (AMD EPYC, Intel Xeon).", "r²SCAN single point with a core hole, and its absorption at that density, in VASP, 2 runs (170 to 171 atoms): 2,493 to 3,031 s each on 16 vCPUs (AMD EPYC, Intel Xeon).", "r²SCAN single point with half a core hole, and its absorption at that density, in VASP, 2 runs (170 to 171 atoms): 2,494 to 2,761 s each on 16 vCPUs (AMD EPYC, Intel Xeon).", "LAK single point with a core hole, and its absorption at that density, in VASP, 2 runs (170 to 171 atoms): 1,786 to 2,685 s each on 16 vCPUs (AMD EPYC, Intel Xeon).", "LAK ground state, with core levels and field gradients, in VASP, 2 runs (170 to 171 atoms): 664 to 1,703 s each on 16 vCPUs (AMD EPYC, Intel Xeon)."]}